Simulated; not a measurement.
{"formula": "Sr6MnIn(BO3)6", "space_group": "P-1", "property": "lattice thermal conductivity", "of": {"temperature_K": 300}, "method": {"name": "the phonons' Boltzmann equation with three-phonon, four-phonon and isotope scattering but none by spins, and wave-like tunnelling between branches, on forces from r²SCAN+U", "program": "The DFT code, phono3py 4.13 and FourPhonon 1.3, with our own scripts for the force constants", "known_error": "In our test of r²SCAN near 300 K on 44 crystals that are bonded in three dimensions, it lay typically 13% above single crystals' measured values and 50% above polycrystals', and one in ten was off by a factor of 2. None of those was a metal or a magnet, or held hydrogen."}, "notes": ["The crystal is taken as perfectly ordered, and any mixing of its elements on one kind of site, as in a solid solution, would usually lower the conductivity, and greatly if their masses differ widely.", "The conductivity is a mean over directions, for the perfect lattice as it is at 0 K, whether or not that survives to this temperature.", "The force constants were fitted to the forces in 142 randomly displaced supercells, with Born charges found by perturbation theory with PBEsol+U, on the crystal as relaxed in that, with a U of 3.9 eV on Mn.", "The forces are those of the ferromagnetic state that was calculated, at 0 K. Heat that the spins carry is left out, and so is their scattering of phonons. That scattering would lower the lattice's part, above all where the spins are disordered. In our test at 300 K, MnF₂, MnO and MnTe, and NiO and Fe₂O₃ with a U, came out at 0.7 to 1.4 times their measured conductivities, but Cr₂O₃ at 3.4 times.", "The strongest bonds set the cubic forces' share, which says little of a loosely held atom.", "The carriers' medians are weighted by the heat that each mode carries, and that of the free path needn't be the product of the other two. These medians follow whichever modes still carry the heat, so more scattering can raise them.", "Branches are counted from the lowest at each wavevector.", "The phonons' mesh has 125 wavevectors, and a listed mode's share of the heat is that of all its equivalent wavevectors together. The modes nearest Γ also stand for the longer waves that the mesh misses, so their shares, and those of the lowest frequencies, depend on the mesh.", "Tunnelling between branches is in the conductivity, and is left out of the shares of the heat and of the medians.", "The grains' walls are taken to scatter every phonon. The values by axis within one grain have the bulk crystal's tunnelling.", "An element's sites are numbered in the order in which the structure lists them.", "The heat capacity and the diffusivity too are the vibrations' alone.", "Wavevectors q are in the reciprocal axes of the conventional cell.", "The remaining notes are on the crystal's structure and ground state.", "In our tests on oxides, the gap in r²SCAN with a U missed measured ones by 0.5 eV on average, and was about as often too wide as too narrow.", "r²SCAN+U can choose the wrong magnetic order, or give one to a crystal that really has none.", "With a U, an order of the d orbitals can distort a crystal far more than it really does."], "caution": "The crystal's structure or ground state is in some doubt; see the notes after the results.", "values": {"conductivity_W_per_m_K": 2.4, "conductivity_by_axis_W_per_m_K": {"a": 2.4, "b": 2.3, "c": 2.3}, "principal_conductivities_W_per_m_K": [2.2, 2.3, 2.6], "isotopically_pure_conductivity_W_per_m_K": 2.4, "conductivity_in_100_nm_grains_W_per_m_K": 1.9, "conductivity_by_axis_within_one_100_nm_grain_W_per_m_K": {"a": 1.9, "b": 1.9, "c": 1.8}, "frequency_below_which_heat_is_carried_in_100_nm_grains_cm-1": {"50%": 60, "90%": 157}, "percent_of_heat_by_the_lowest_three_branches_in_100_nm_grains": 78, "lattice_thermal_diffusivity_mm2_per_s": 1.0, "isochoric_heat_capacity_MJ_per_m3_K": 2.34, "heat_carriers": {"median_free_path_nm": 31, "median_speed_km_per_s": 3.1, "median_lifetime_ps": 6.4, "percent_of_heat_capacity_that_carries_half_the_heat": 0.51}, "frequency_below_which_heat_is_carried_cm-1": {"50%": 58, "90%": 137}, "percent_of_heat_by_frequency_cm-1": {"0 to 50": 38, "50 to 75": 39, "75 to 100": 8, "100 to 125": 3, "125 to 150": 4, "150 to 175": 2, "175 to 200": 1, "200 to 225": 1, "over 225": 4}, "percent_of_heat_by_branch": {"1": 30, "2": 31, "3": 22, "4": 1, "5": 1, "6": 1, "7 to 96": 15}, "modes_that_carry_the_most_heat": [{"branch": 3, "at": "q = (0, 0, 1/5)", "equivalent_wavevectors": 2, "frequency_cm-1": 57, "speed_km_per_s": 5.7, "lifetime_ps": 8.6, "percent_of_heat": 4.2}, {"branch": 3, "at": "q = (1/5, 0, 0)", "equivalent_wavevectors": 2, "frequency_cm-1": 60, "speed_km_per_s": 5.8, "lifetime_ps": 6.4, "percent_of_heat": 3.2}, {"branch": 3, "at": "q = (0, 1/5, 0)", "equivalent_wavevectors": 2, "frequency_cm-1": 59, "speed_km_per_s": 5.7, "lifetime_ps": 6.2, "percent_of_heat": 3.1}, {"branch": 2, "at": "q = (1/5, −1/5, 0)", "equivalent_wavevectors": 2, "frequency_cm-1": 36, "speed_km_per_s": 3.4, "lifetime_ps": 17, "percent_of_heat": 3.1}, {"branch": 2, "at": "q = (1/5, 0, 0)", "equivalent_wavevectors": 2, "frequency_cm-1": 34, "speed_km_per_s": 3.4, "lifetime_ps": 17, "percent_of_heat": 3.0}, {"branch": 3, "at": "q = (1/5, 0, −1/5)", "equivalent_wavevectors": 2, "frequency_cm-1": 60, "speed_km_per_s": 5.0, "lifetime_ps": 6.9, "percent_of_heat": 2.7}, {"branch": 3, "at": "q = (1/5, −1/5, 0)", "equivalent_wavevectors": 2, "frequency_cm-1": 62, "speed_km_per_s": 5.2, "lifetime_ps": 6.4, "percent_of_heat": 2.7}, {"branch": 1, "at": "q = (0, 1/5, 0)", "equivalent_wavevectors": 2, "frequency_cm-1": 30, "speed_km_per_s": 3.2, "lifetime_ps": 17, "percent_of_heat": 2.6}], "heat_capacity_weighted_anharmonic_linewidth_percent_of_frequency": 2.4, "cubic_forces_at_classical_thermal_displacements_percent_of_harmonic": 14, "four_phonon_percent_of_heat_carrying_phonons_scattering": 5, "tunnelling_percent_of_conductivity": 16}, "structure": {"cell": {"a": 7.573, "b": 7.585, "c": 7.714, "alpha": 104.63, "beta": 105.54, "gamma": 105.32}, "sites": [["Sr", "2i", 0.153, 0.6695, 0.7624], ["Sr", "2i", 0.2328, 0.8482, 0.337], ["Sr", "2i", 0.3344, 0.2384, 0.8448], ["Mn", "1a", 0, 0, 0], ["In", "1h", 0.5, 0.5, 0.5], ["B", "2i", 0.1266, 0.2057, 0.4603], ["B", "2i", 0.2075, 0.4508, 0.1286], ["B", "2i", 0.449, 0.1309, 0.2064], ["O", "2i", 0.0034, 0.9372, 0.7089], ["O", "2i", 0.0625, 0.3142, 0.5825], ["O", "2i", 0.0713, 0.2679, 0.0044], ["O", "2i", 0.2275, 0.5081, 0.3205], ["O", "2i", 0.268, 0.0029, 0.0684], ["O", "2i", 0.2998, 0.5743, 0.0537], ["O", "2i", 0.3255, 0.2291, 0.5123], ["O", "2i", 0.4282, 0.9436, 0.6982], ["O", "2i", 0.4933, 0.6734, 0.7718]], "relaxed_in": "r²SCAN+U (U = 1.7 eV on Mn)", "starting_structure": "a calculated one from the Materials Cloud three-dimensional crystals database, as copied in the data set Massive Atomic Diversity"}, "ground_state": {"method": "r²SCAN+U", "program": "dft", "energy_above_hull_meV_per_atom": 0, "magnetic_order": "ferromagnetic", "kind_of_order_is_decided_in_this_method": false}, "notes_on_the_results": {"notes": ["The direction of the lowest principal value lies 11° from c.", "The conductivity would be 5% higher without four-phonon scattering, and unchanged in the relaxation-time approximation.", "Our own correction for the longest sound waves, which phono3py's mesh samples poorly, gives 20% of the conductivity.", "Tunnelling isn't calculated again for the mean values without four-phonon scattering, with one isotope of each element and in grains, but is held at 0.38 W/(m K).", "By the fitted force constants, the lowest optical mode at Γ is 98 cm⁻¹, with 94% of its kinetic energy on Sr (54% on Sr2 and 38% on Sr1); and the lowest mode of the waves that double the cell, at q = (0, 1/2, 0), is 65 cm⁻¹, with 68% of its kinetic energy on Sr (34% on Sr2 and 20% on Sr3) and 20% on O.", "A separate calculation of its harmonic spectrum, by frozen waves, found no imaginary mode at its own wavevectors.", "The remaining notes are on the crystal's structure and ground state.", "The crystal's relaxation began in space group R-3 with 32 atoms in the primitive cell, and didn't keep that symmetry.", "The magnetic order is undecided, since the lowest states are too close to rank with confidence. The spins lie 7.6 Å or more apart and hardly couple, so they would be paramagnetic at all but the lowest temperatures.", "The gap depends on the order: in r²SCAN+U and on the same k-points, another state, with opposed spins and no net moment, has a gap that is 0.07 eV wider."]}, "run_times": {"this_property": ["Drawing of randomly displaced supercells: 7 s on 4 vCPUs (Intel Xeon).", "r²SCAN+U single point, 146 runs (spin-polarised): from 30 s (128 atoms, 4 k-points) to 6.4 min (160 atoms, 2×2×2 k-mesh) on 16 vCPUs, summing to 3.4 h.", "PBEsol+U single point, 2 runs (32 atoms, 3×3×3 k-mesh, spin-polarised): 16 to 18 s each on 16 vCPUs (AMD EPYC).", "PBEsol+U search for the lowest filling of the orbitals (32 atoms, 8 k-points, spin-polarised, light settings): 13 s on 4 vCPUs (AMD EPYC).", "PBEsol+U relaxation, 2 runs (32 atoms, spin-polarised): 31 s (3×3×3 k-mesh, 9 steps) and 42 s (120 k-points, 2 steps) on 16 vCPUs (AMD EPYC).", "PBEsol+U single point with band energies, 3 runs (32 atoms, 120 k-points, spin-polarised): from 40 s (bands at 30 k-points) to 66 s (bands at 125 k-points) on 16 vCPUs (AMD EPYC), summing to 2.5 min.", "PBEsol+U DFPT permittivity and Born charges with their ground state (32 atoms, 4×4×4 k-mesh, 4×4×4 k-mesh for the field's response in a reduced basis, spin-polarised): 8.2 min on 16 vCPUs (AMD EPYC).", "phono3py and FourPhonon, phonon Boltzmann transport with three-phonon scattering and randomly sampled four-phonon processes, after a fit of force constants to given forces (32 atoms, 125 three-phonon q-points): 28 min on 32 vCPUs (Intel Xeon).", "Together these used 73 vCPU-hours."]}}